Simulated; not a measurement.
{"material": "ZrIr₂ on 4H-SiC(000-1)", "family": "contacts to silicon carbide", "design": {"semiconductor": "4H-SiC", "face": "(000-1)", "contact": "ZrIr2"}, "name": "ZrIr₂ on 4H-SiC(000-1)", "semiconductor": "4H-SiC", "semiconductor_face": "(000-1)", "contact": "ZrIr2", "contact_structure": "relaxed from COD 1522490", "contact_space_group": "Fd-3m", "spin": "none, so any magnetic order is left out", "terminating_element": null, "segregated_element": null, "method": "Periodic cells of alternating semiconductor and contact, each with two interfaces and its own orientation of the contact, which takes the strain. The learned potential PET-MAD chose each cell's endings and arrangement. Our DFT code then relaxed all but the semiconductor's middle in r²SCAN (PAW, 480 eV). A barrier joins r²SCAN's Fermi level to the bulk's HSE06 band edges through the electrostatic potential in that middle, with spin–orbit coupling in the valence edge. It is the named face's, and the interface energy is the mean of that face's and the opposite one's. The interface energy is against the bulk semiconductor and the strained contact, whose strain energy is the learned potential's, at the chemical potentials given, which are in the middle of any range that is left free, and against the pure element for any added atoms. That with no reservoir has each cell at the potentials that favour it least, of those that the two crystals allow. A relaxation has settled once its forces are under 0.12 eV/Å and the next step promises under 0.03 eV, or once they are under 0.35 eV/Å and two steps have gained under 0.03 eV.", "check_against_measurements": {"summary": "This method failed its comparison with measurements on such contacts. Against 8 published barriers of cleanly laid or reacted contacts on bare 6H-SiC, it was 0.39 eV off (root mean square), and 0.18 eV too high on average. Seven more, on oxygen-covered 3C-SiC, were 0.71 eV too low. Over all 15, the difference between two contacts was 0.51 eV off, which is worse than the 0.41 eV of predicting none, and had the right sign in only 12 of 23 pairs that differ by 0.2 eV or more. Most compounds, and interface energies, are unchecked. The calculated gaps are 0.11 to 0.14 eV under the measured ones in Hara's thesis (Kyoto University). So these values are this method's, and aren't known to be a real contact's.", "properties": {}}, "notes": ["with one cell, the barrier is that of the arrangement found, and another search could give a different one", "on this polar face the barrier is rough, as the potential's slope in the semiconductor's middle is followed in a straight line to the face", "every interface is clean and at 0 K; the search lets the outer 3 to 4 Å of each crystal mix, which for a reactive metal can take up most or all of the contact, as that may be only 11 Å thick", "the search is short and can miss the lowest arrangement, and the barriers have no image lowering or band bending", "the k-mesh is shifted to leave out the zone's centre, so states at a band's very edge aren't sampled; a negative barrier means that the Fermi level lies in the band, and its size is rough", "VASP supplied the band edges' small steps from the k-mesh to the true extrema, and the spin–orbit shift", "the search could add or remove outer atoms, so the element that meets the contact needn't be the one that usually ends this face"], "electron_barrier_eV": 1.21, "hole_barrier_eV": 1.93, "hse06_band_gap_eV": 3.14, "interface_energy_J_per_m2": 1.31, "interface_energy_with_no_reservoir_J_per_m2": 2.44, "values_are": "means over the cells", "cells_without_a_result": 0, "barrier_standard_error_eV": 0.27, "barrier_standard_error_is": "from the 0.27 eV by which such a contact's cells usually scatter", "chemical_potentials_against_the_elements_eV": {"Si": -0.36, "C": -0.36, "Zr": -1.12, "Ir": -0.56}, "cells": [{"contact_face": "(111)", "contact_strains_percent": [2.0, 2.0], "area_angstrom2": 24.6, "formula": "C24Ir15Si29Zr6", "electron_barrier_eV": 1.21, "hole_barrier_eV": 1.93, "interface_energy_J_per_m2": 1.31, "rough_electron_barrier_at_the_opposite_face_eV": 2.1, "k_mesh": [6, 6, 1], "largest_force_eV_per_angstrom": 0.141, "relaxation_settled": true, "thickest_mixed_layer_angstrom": 1.2, "contact_atoms": 21, "contact_atoms_over_3.6_angstrom_from_the_semiconductors": 11, "structure_from_the_learned_potential": {"lattice_angstrom": [[4.614, 2.664, 0.0], [-4.614, 2.664, 0.0], [0.336, -1.36, 37.758]], "species": ["Zr", "Ir", "Zr", "Ir", "Si", "Ir", "Ir", "Si", "Si", "Si", "Si", "C", "C", "C", "Si", "Si", "Si", "C", "C", "C", "Si", "Si", "Si", "C", "C", "C", "Si", "Si", "Si", "C", "C", "C", "Si", "Si", "Si", "C", "C", "C", "Si", "Si", "Si", "C", "C", "C", "Si", "Si", "Si", "C", "C", "C", "Si", "Si", "Si", "C", "C", "C", "Si", "Si", "Si", "Ir", "Ir", "Ir", "Zr", "Ir", "Zr", "Ir", "Ir", "Ir", "Zr", "Ir", "Zr", "Ir", "Ir", "Ir"], "cartesian_positions_angstrom": [[-0.189, 3.13, -16.686], [2.56, 3.052, -15.873], [-3.266, 3.162, -15.472], [-0.867, 2.219, -14.312], [-1.077, 4.489, -14.032], [1.643, 2.802, -13.066], [0.134, 0.525, -12.668], [-2.336, 2.382, -12.492], [1.551, 2.656, -10.562], [-4.6, 2.676, -10.371], [-1.549, 2.658, -10.326], [0.016, 3.54, -9.807], [3.064, 3.534, -9.753], [1.544, 0.919, -9.727], [0.01, 3.548, -7.896], [3.069, 3.546, -7.875], [1.54, 0.906, -7.864], [1.534, 4.444, -7.252], [-0.006, 1.781, -7.246], [-1.526, 4.439, -7.245], [-0.001, 1.781, -5.356], [1.536, 4.441, -5.358], [-1.534, 4.442, -5.355], [1.538, 0.89, -4.72], [-1.538, 0.891, -4.719], [0.0, 3.554, -4.715], [1.538, 0.888, -2.832], [-1.538, 0.888, -2.832], [0.0, 3.552, -2.832], [-1.538, 2.664, -2.209], [0.0, 0.0, -2.209], [1.538, 2.664, -2.209], [-1.538, 2.664, -0.315], [0.0, 0.0, -0.315], [1.538, 2.664, -0.315], [1.538, 0.888, 0.315], [-1.538, 0.888, 0.315], [0.0, 3.552, 0.315], [1.538, 0.888, 2.203], [-1.538, 0.888, 2.203], [0.0, 3.552, 2.203], [0.0, 1.776, 2.826], [1.538, 4.44, 2.826], [-1.538, 4.44, 2.826], [-0.0, 1.775, 4.716], [1.537, 4.44, 4.722], [-1.536, 4.44, 4.716], [1.538, 0.893, 5.353], [-1.535, 0.885, 5.356], [-0.003, 3.548, 5.358], [1.536, 0.893, 7.237], [3.08, 3.544, 7.241], [-0.006, 3.544, 7.244], [-1.55, 2.656, 7.858], [-4.604, 2.658, 7.864], [1.539, 2.668, 7.877], [-1.883, 2.493, 9.711], [-4.293, 2.471, 9.72], [1.556, 3.025, 9.738], [-0.41, 3.318, 11.219], [-1.122, 0.647, 11.277], [1.517, 1.368, 11.334], [1.564, 4.393, 12.91], [-0.156, 1.897, 13.412], [-1.482, 4.371, 13.9], [-3.895, 2.885, 15.283], [1.118, 2.873, 15.532], [-1.408, 1.877, 15.71], [-1.459, 4.356, 17.087], [1.329, 4.506, 17.616], [0.084, 1.715, 18.013], [2.301, 2.923, 19.53], [-2.008, 2.91, 19.672], [0.128, 4.523, 19.942]]}, "structure_relaxed_in_r2scan": {"lattice_angstrom": [[4.614, 2.664, 0.0], [-4.614, 2.664, 0.0], [0.47, -1.06, 37.762]], "species": ["Zr", "Ir", "Zr", "Ir", "Si", "Ir", "Ir", "Si", "Si", "Si", "Si", "C", "C", "C", "Si", "Si", "Si", "C", "C", "C", "Si", "Si", "Si", "C", "C", "C", "Si", "Si", "Si", "C", "C", "C", "Si", "Si", "Si", "C", "C", "C", "Si", "Si", "Si", "C", "C", "C", "Si", "Si", "Si", "C", "C", "C", "Si", "Si", "Si", "C", "C", "C", "Si", "Si", "Si", "Ir", "Ir", "Ir", "Zr", "Ir", "Zr", "Ir", "Ir", "Ir", "Zr", "Ir", "Zr", "Ir", "Ir", "Ir"], "cartesian_positions_angstrom": [[-0.466, 2.676, -16.821], [2.37, 2.848, -15.835], [-3.448, 2.658, -15.455], [-0.7, 2.287, -14.322], [-1.312, 4.464, -13.948], [1.518, 2.772, -12.9], [0.115, 0.432, -12.713], [-2.32, 2.306, -12.539], [1.546, 2.666, -10.482], [-4.6, 2.682, -10.368], [-1.557, 2.673, -10.333], [0.004, 3.553, -9.797], [3.07, 3.552, -9.746], [1.541, 0.921, -9.713], [0.006, 3.558, -7.883], [3.079, 3.557, -7.86], [1.54, 0.91, -7.847], [1.536, 4.45, -7.243], [-0.001, 1.791, -7.233], [-1.525, 4.446, -7.234], [-0.002, 1.783, -5.346], [1.542, 4.444, -5.35], [-1.532, 4.446, -5.346], [1.539, 0.894, -4.719], [-1.537, 0.892, -4.712], [0.005, 3.557, -4.716], [1.538, 0.888, -2.832], [-1.538, 0.888, -2.832], [0.0, 3.552, -2.832], [-1.538, 2.664, -2.209], [0.0, 0.0, -2.209], [1.538, 2.664, -2.209], [-1.538, 2.664, -0.315], [0.0, 0.0, -0.315], [1.538, 2.664, -0.315], [1.538, 0.888, 0.315], [-1.538, 0.888, 0.315], [0.0, 3.552, 0.315], [1.538, 0.888, 2.203], [-1.538, 0.888, 2.203], [0.0, 3.552, 2.203], [0.0, 1.776, 2.826], [1.538, 4.44, 2.826], [-1.538, 4.44, 2.826], [-0.0, 1.775, 4.715], [1.536, 4.439, 4.722], [-1.537, 4.441, 4.716], [1.539, 0.894, 5.351], [-1.535, 0.886, 5.354], [-0.005, 3.547, 5.356], [1.538, 0.894, 7.233], [3.077, 3.55, 7.238], [-0.006, 3.548, 7.243], [-1.551, 2.66, 7.863], [-4.605, 2.663, 7.856], [1.539, 2.671, 7.871], [-1.89, 2.488, 9.72], [-4.293, 2.472, 9.716], [1.546, 3.023, 9.739], [-0.423, 3.323, 11.226], [-1.123, 0.639, 11.278], [1.504, 1.373, 11.348], [1.542, 4.382, 12.915], [-0.204, 1.898, 13.429], [-1.528, 4.334, 13.827], [-3.939, 2.89, 15.282], [1.015, 2.879, 15.556], [-1.505, 1.8, 15.669], [-1.558, 4.353, 17.065], [1.261, 4.554, 17.636], [-0.031, 1.688, 17.956], [2.36, 2.935, 19.464], [-2.258, 2.947, 19.769], [0.054, 4.259, 19.951]]}}], "notes_on_the_results": {"notes": ["the search could add or remove atoms at the chemical potentials given, as if from a reservoir, and the interface energy includes what that gained; had the two crystals been their only source, with pure elements left over, the same cells would give 2.44 J/m², or less if those elements reacted in turn"]}, "run_times": ["structure search with the learned potential PET-MAD (74 atoms): 291 s on 16 vCPUs (Intel Xeon).", "r²SCAN relaxation in our DFT code (74 atoms): 317 s on 16 vCPUs (AMD EPYC).", "r²SCAN single point in our DFT code (74 atoms): 126 s on 16 vCPUs (AMD EPYC)."]}